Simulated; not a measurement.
{"formula": "C18H26MgN8O10S2", "space_group": "P-1", "property": "band gap", "method": {"name": "HSE06, without phonons or spin–orbit coupling, but for the values that name the coupling", "program": "dft", "known_error": "In our tests on crystals of molecules or rare-gas atoms, HSE06's gap was 2 to 4.6 eV narrower than our G₀W₀'s and 3.8 narrower than one measured band gap, though 0.3 above one edge of absorption."}, "notes": ["Coordinates of k are in the reciprocal axes of the conventional cell."], "structure": {"cell": {"a": 6.712, "b": 7.385, "c": 13.131, "alpha": 90.93, "beta": 96.84, "gamma": 101.8}, "sites": [["Mg", "1a", 0, 0, 0], ["C", "2i", 0.0464, 0.4802, 0.7267], ["C", "2i", 0.1722, 0.8728, 0.4063], ["C", "2i", 0.1954, 0.6921, 0.4219], ["C", "2i", 0.2311, 1.0029, 0.4877], ["C", "2i", 0.2835, 0.6415, 0.5158], ["C", "2i", 0.3154, 0.954, 0.5823], ["C", "2i", 0.3445, 0.7744, 0.5953], ["C", "2i", 0.412, 0.4654, 0.8365], ["C", "2i", 0.4254, 0.6511, 0.1424], ["O", "2i", 0.062, 0.2759, 0.9733], ["O", "2i", 0.2247, 0.9427, 0.9144], ["O", "2i", 0.224, 0.0523, 0.1248], ["O", "2i", 0.259, 0.5725, 0.0921], ["O", "2i", 0.47, 0.8167, 0.1766], ["N", "2i", 0.054, 0.6396, 0.7768], ["N", "2i", 0.1135, 0.2992, 0.2631], ["N", "2i", 0.126, 0.553, 0.3423], ["N", "2i", 0.2231, 0.4107, 0.3337], ["H", "2i", 0.0586, 0.6744, 0.0537], ["H", "2i", 0.1427, 0.3674, 0.025], ["H", "2i", 0.1109, 0.9125, 0.3318], ["H", "2i", 0.1918, 0.8299, 0.8705], ["H", "2i", 0.1959, 0.1166, 0.1851], ["H", "2i", 0.2129, 0.1436, 0.4757], ["H", "2i", 0.3032, 0.5007, 0.526], ["H", "2i", 0.323, 0.0321, 0.8822], ["H", "2i", 0.3101, 0.9625, 0.1461], ["H", "2i", 0.3416, 0.4812, 0.9061], ["H", "2i", 0.3635, 0.0556, 0.6455], ["H", "2i", 0.4163, 0.7369, 0.6679], ["H", "2i", 0.4804, 0.6019, 0.812], ["S", "2i", 0.2196, 0.3371, 0.7389]], "relaxed_in": "r²SCAN+rVV10", "starting_structure": "a measured one from the Crystallography Open Database"}, "values": {"band_gap_eV": 4.44, "gap_type": "indirect", "valence_top_at": "zone-boundary point k = (0, 0, 0.5)", "conduction_bottom_at": "zone-boundary point k = (0, 0.5, 0)", "least_direct_gap_eV": 4.5, "least_direct_gap_at": "zone-boundary point k = (0, 0.5, −0.5)", "band_gap_with_spin_orbit_eV": 4.44}, "ground_state": {"method": "r²SCAN+rVV10", "program": "dft", "energy_above_hull_meV_per_atom": 218, "band_gap_eV": 3.6, "magnetic_order": "none"}, "notes_on_the_results": {"notes": ["Spin–orbit coupling doesn't change the gap in r²SCAN on this structure, and so is taken not to change HSE06's.", "The remaining notes are on the crystal's structure and ground state.", "Its volume ends 6% smaller than in the measured structure from which it began. The calculation leaves out thermal and zero-point expansion."]}, "run_times": {"this_property": ["HSE06 single point with band energies (65 atoms, 12 k-points, bands at 7 k-points): 54 s on 32 vCPUs (Intel Xeon).", "r²SCAN single point, 2 runs (65 atoms): 16 s (18 k-points) and 38 s (72 k-points) on 16 vCPUs (Intel Xeon).", "r²SCAN single point with band energies, 2 runs (65 atoms, 18 k-points): 38 s (bands at 67 k-points) and 53 s (bands at 87 k-points) on 16 vCPUs (Intel Xeon).", "r²SCAN+SOC single point with band energies (65 atoms, 18 k-points, with a search for the band edges over many further k-points): 44 s on 16 vCPUs (Intel Xeon).", "Together these used 79 vCPU-minutes.", "Of these, the runs added for a study of the band edges with spin–orbit coupling (methods run: r²SCAN, r²SCAN+SOC) used 50 vCPU-minutes.", "A calculation may also rest on runs that weren't added for it."]}}